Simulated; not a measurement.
{"formula": "RbVSe2", "space_group": "Fddd", "property": "electronic permittivity and Born charges", "method": {"name": "HSE06 perturbation theory, with the ions held, on the structure from r²SCAN+rVV10, in its magnetic order and averaged over that order's domains", "program": "dft", "known_error": "In our tests of HSE06 on 15 magnetic insulators, beside four in which it gave no value or didn't finish, the electronic permittivity was typically 6% from the measured one, and no crystal's mean error was much over 10%, except in two compounds of Eu, whose values were 20 and 51% too high."}, "notes": ["The indices and the reflectance, at normal incidence, hold well below the gap and above the vibrations, and the polarisability is by Clausius and Mossotti's relation. A single permittivity is a mean over directions, and the single index and the reflectance follow from the mean electronic permittivity. The principal indices are listed lowest first, and the birefringence is their spread.", "Tensors have x along a and y in the plane of a and b, and a Born tensor is that of the atom at its site's listed position, with a row for each direction of the field. An element's sites are numbered in the structure's order.", "The structure's stability wasn't tested in HSE06.", "The remaining notes are on the crystal's structure and ground state.", "Without a U, the gap in r²SCAN+rVV10 of a compound with moments on an open d shell can be several times too narrow.", "r²SCAN+rVV10 can choose the wrong magnetic order, or give one to a crystal that really has none."], "caution": "Some of these results are doubtful; see the notes after them.", "values": {"electronic_permittivity": 5.42, "refractive_index": 2.33, "principal_refractive_indices": [1.986, 2.045, 2.85], "birefringence": 0.864, "reflectance_below_the_gap": 0.159, "electronic_polarisability_Å3_per_formula_unit": 17.2, "electronic_permittivity_tensor": [[8.12, 0, 0], [0, 4.18, 0], [0, 0, 3.94]], "born_charges_e": [{"site": "Rb", "mean": 1.33, "tensor": [[1.27, 0, 0], [-0.02, 1.41, 0], [0, 0, 1.31]]}, {"site": "V1", "mean": 1.15, "tensor": [[1.82, 0, 0], [0, 0.87, 0], [0, 0, 0.74]]}, {"site": "V2", "mean": 1.73, "tensor": [[2.62, 0, 0], [0, 1.4, 0], [0, 0, 1.17]]}, {"site": "Se", "mean": -1.38, "tensor": [[-1.75, 0.27, -0.14], [0.02, -1.27, 0.6], [0.07, 0.5, -1.13]]}]}, "structure": {"origin_choice": 2, "cell": {"a": 5.937, "b": 13.489, "c": 24.203}, "sites": [["Rb", "16g", 0.125, 0.125, 0.3023], ["V", "8a", 0.125, 0.125, 0.125], ["V", "8b", 0.125, 0.125, 0.625], ["Se", "32h", 0.1211, 0.2756, 0.429]], "relaxed_in": "r²SCAN+rVV10", "starting_structure": "a calculated one from the Materials Project"}, "ground_state": {"method": "r²SCAN+rVV10", "program": "dft", "energy_above_hull_meV_per_atom": 64, "magnetic_order": "antiferromagnetic"}, "notes_on_the_results": {"notes": ["For one entry of the Born tensor of the site V2, r²SCAN+rVV10 gives −0.37 e and HSE06 gives 2.62 e. So large a difference is rare in our runs, and either calculation's Born charges may be far off, as may any figure that rests on them.", "Where the gap without exact exchange is narrow or closed, as it is here, HSE06's electronic permittivity can be far off.", "The remaining notes are on the crystal's structure and ground state.", "In its magnetic order, a distortion strains the crystal by up to 0.3% and shifts atoms by up to 0.09 Å, which is averaged out in the structure that is given."]}, "run_times": {"this_property": ["HSE06 single point (32 atoms, 12 k-points, spin-polarised): 4.3 min on 16 vCPUs (Intel Xeon).", "HSE06 DFPT permittivity and Born charges with their ground state (32 atoms, 12 k-points, further k-points of its own for the field's response, spin-polarised): 1.7 h on 32 vCPUs (Intel Xeon).", "Together these used 56 vCPU-hours."]}}